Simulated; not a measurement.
{"property": "core-level binding energies and their shifts (XPS)", "surface": "Ge(100)-(2×1), with one OH and one H on each dimer, and every OH on the same side of the row", "species": "XeF2 (xenon difluoride), after a reaction on the surface. It is split into Xe (with no bond to the surface) and 2 × F (bonded to the surface's Ge). Within the adsorbate 2 Xe–F bonds opened. Within the slab 1 Ge–Ge bond opened.", "structure_from": "r²SCAN+rVV10 in our DFT code relaxed it, after a search with a learned potential. That search was for the whole adsorbate and met this product on the way, so other products may lie lower, and the barrier to it wasn't calculated. In that functional it lies at -5.56 eV from the clean slab and the free adsorbate.", "series": ["Core levels of the products of the adsorption of fluorinating gases on Ge(100)-(2×1), with one OH and one H on each dimer, and every OH on the same side of the row, changing the gas", "Core levels of the products of the adsorption of XeF2 on the hydroxylated (100) faces of Si and Ge, changing the share of Ge", "Core levels of the products of the adsorption of XeF2 on Ge(100), changing how the surface is ended"], "slab": "The slab was cut from the bulk crystal, with 7 atomic layers and an H-capped back. The lowest 2 layers and their H are held. The best arrangements from annealing with the learned potential PET-MAD-S were at most 0.01 eV lower in DFT. Here its cell has 56 Ge, 24 H, 4 O, Xe and 2 F in all, on 1.28 nm², which makes 0.78 of the added species per nm².", "definition": "A binding energy is the energy that takes one electron out of that atom's core shell, with the other electrons relaxed and the nuclei held, as in the main line of an X-ray photoelectron spectrum (XPS). It counts from the clean face's vacuum level, with the substrate's own lines held where they are on the clean face, as spectra are aligned in practice. A measured spectrum counts from the sample's Fermi level, and so lies several eV lower, so it's the distances between the lines here, the substrate's included, that compare with one. A shift is this line less the other, so that a positive one is a higher binding energy. Its initial-state part is the change in the depth of the shell's Kohn–Sham level without a hole, and its final-state part is the rest, which is negative where the hole is better screened. Satellites, multiplets and vibrations are left out.", "method": "Plane-wave PAW DFT in VASP 6.6.1, in r²SCAN, HSE06 and PBEsol, all on that one structure, with a cutoff of 450 eV, real-space projectors, Gaussian smearing of 0.05 eV, a shifted 2×2 mesh, and the Coulomb kernel cut off across the vacuum. The PAW files are Ge_d, H, O, Xe_GW and F. Each energy is the difference of two self-consistent total energies, with and without the hole (ΔSCF). The hole is spherical and has no spin, and the rest of the core is frozen. The runs have no spin. The electron leaves the slab. Our own classical correction turns the thin slab, with a hole in every cell, into a thick solid with one hole. It treats the hole as a charge in a layered dielectric (after Komsa and Pasquarello, Phys. Rev. Lett. 110, 095505, 2013), whose permittivity is the slab's own answer to a field in r²SCAN. With a hole the bands' fillings are held, with few or no empty bands, so VASP's warnings of too few bands and of their order are expected. The energy is minimised until a step gains under 3 meV, or for at most 16 steps (twice, if those still gain over 30), in PBEsol from the ground state's orbitals, and then in each other functional from the last one's. That aims at the state which grows out of the ground state, though where the hole pulls an empty level down, electrons can drift into it. Ge's 3d shell is in the valence, so a hole in its 3p shell stands in for one in 3d. HSE06 took one point of that mesh, plus r²SCAN's change from there to the whole mesh. Charges are Bader's, from critic2, and count the hole's own. They're only a rough guide to a shift, since a hole makes its atom's basin swell, and the border between two atoms of one element moves easily. So a species' gain of Bader electrons overstates what the hole draws from the slab, most of all where its atom is bonded to the surface. A bond here is a distance within about 0.4 Å of the sum of two covalent radii.", "scale": "The calculation gives only differences, so each functional is made to match one measured line of each element, which no shift depends on: F 1s at 694.31 eV in HF gas (as given by Beach, 1985); Xe 3d5/2 at 676.7 eV in Xe gas (as given by Schippers et al., 2014); Ge 3d5/2 at 36.85 eV in GeH4 gas (our estimate from the unresolved doublet's 36.9 eV in Perry and Jolly, 1973, on a later calibration).", "known_errors": "Our lab check was on bare and ended faces of Si, Ge, diamond and SiC, small organic molecules on Si and Ge, and bare III–V faces. r²SCAN missed 31 measured shifts between two lines of one element in one sample by 0.12 eV on average, or 25% of their mean size (HSE06 by 0.12 eV and PBEsol by 0.14 eV), and by 0.6 at most, and had the right sign in 24 of the 25 of 0.2 eV or more. It missed 6 distances between lines of unlike elements by 0.17 eV on average, or 0.06% (HSE06 by 0.16 eV and PBEsol by 0.24 eV), and by 0.3 at most. In a change of those from one species or surface to another it missed by 0.23 eV, or 25% of the changes' mean size. That met our own marks. It had no case like this one, with such a species on this sort of substrate, so these values' errors may be larger. On the molecules by which we chose the PAW files, r²SCAN's shifts differed on average from those of all-electron PySCF, whose whole core relaxes, by 0.03 eV for F (3%; 8 molecules; 0.01 eV in the final-state part alone), 0.04 eV for Xe (1%; 2 molecules; 0.05 eV in the final-state part alone) and 0.04 eV for Ge (1%; 5 molecules; 0.10 eV in the final-state part alone). In tests on a few insulators and semiconductors, a line moved by 0.03 eV on average and 0.16 at most with the holes twice as far apart, at the same coverage (21 holes, in PBEsol); by 0.03 eV on average and 0.10 at most with a thicker slab (9 holes, in PBEsol); by 0.01 eV on average and 0.08 at most with a finer k-mesh (15 holes, in PBEsol); by 0.03 eV on average and 0.13 at most with a cutoff of 600 eV and exact projectors (9 holes, in r²SCAN). No shift of a surface species from a free molecule was checked against measurements, and such a one also has the error of the face's vacuum level. The lines are for this coverage, and include the field of the species in the other cells. In three PBEsol tests outside metals, a quarter of the coverage moved a line by 0.14 to 0.37 eV, or 14 to 27% of the species' change to the vacuum level. A line also depends on its structure: bonds 0.02 Å shorter moved one molecule's Hf 4f by 0.22 eV.", "substrate": {"about": "Its own lines are of a hole on one atom near the clean slab's middle, which is only 6 Å under its outermost atoms, moved by their initial-state shifts to the mean of that element's atoms there.", "binding_energy_eV": {"Ge 3d5/2": {"r²SCAN": 33.84, "HSE06": 33.95, "PBEsol": 33.87}}, "standard_deviation_of_those_atoms'_levels_in_r²SCAN_eV": {"Ge": 0.11}, "electronic_permittivity_in_the_slab's_middle_in_r²SCAN": 17.1, "change_of_the_vacuum_level_from_the_clean_face's_in_r²SCAN_eV": 0.26}, "lines": [{"line": "F 1s", "atom": "F1", "which_is": "F, bonded to Ge of the surface", "atoms_like_it_with_itself": 1, "bond_lengths_ang": {"surface Ge": [1.82]}, "hydrogen_bonds": ["accepted from O, 2.06 Å from the H"], "height_over_the_clean_face's_outermost_heavy_atom_ang": -1.4, "binding_energy_eV": {"r²SCAN": 688.96, "HSE06": 688.89, "PBEsol": 688.95}, "shifts": [{"from": "free XeF2's F bonded to Xe", "eV": {"r²SCAN": -2.38, "HSE06": -2.33, "PBEsol": -2.51}, "initial-state_part_in_r²SCAN_eV": -0.56, "final-state_part_in_r²SCAN_eV": -1.82}], "in_r²SCAN": {"bader_charge_without_and_with_the_hole_e": [-0.78, -0.04], "species'_gain_of_bader_electrons_with_the_hole": 0.25, "correction_for_the_hole's_images_already_included_eV": 2.31}}, {"line": "F 1s", "atom": "F2", "which_is": "F, bonded to Ge of the surface", "atoms_like_it_with_itself": 1, "bond_lengths_ang": {"surface Ge": [1.79]}, "height_over_the_clean_face's_outermost_heavy_atom_ang": -1.0, "binding_energy_eV": {"r²SCAN": 689.32, "HSE06": 689.27, "PBEsol": 689.25}, "shifts": [{"from": "free XeF2's F bonded to Xe", "eV": {"r²SCAN": -2.03, "HSE06": -1.95, "PBEsol": -2.21}, "initial-state_part_in_r²SCAN_eV": -0.12, "final-state_part_in_r²SCAN_eV": -1.91}], "in_r²SCAN": {"bader_charge_without_and_with_the_hole_e": [-0.77, -0.04], "species'_gain_of_bader_electrons_with_the_hole": 0.24, "correction_for_the_hole's_images_already_included_eV": 2.35}}, {"line": "Xe 3d5/2", "atom": "Xe3", "which_is": "Xe (which has no bond to the surface)", "atoms_like_it_with_itself": 1, "height_over_the_clean_face's_outermost_heavy_atom_ang": 2.0, "binding_energy_eV": {"r²SCAN": 675.09, "HSE06": 675.09, "PBEsol": 675.04}, "shifts": [{"from": "free XeF2's Xe bonded to 2 F", "eV": {"r²SCAN": -4.52, "HSE06": -4.74, "PBEsol": -4.44}, "initial-state_part_in_r²SCAN_eV": -3.34, "final-state_part_in_r²SCAN_eV": -1.18}], "in_r²SCAN": {"bader_charge_without_and_with_the_hole_e": [0.01, 0.96], "species'_gain_of_bader_electrons_with_the_hole": 0.07, "correction_for_the_hole's_images_already_included_eV": 3.09}}, {"line": "Ge 3d5/2", "atom": "Ge4", "which_is": "surface Ge bonded to O and 2 Ge, and to F of the species", "atoms_like_it_with_itself": 1, "bond_lengths_ang": {"O": [1.78], "Ge": [2.41, 2.43], "species F": [1.79]}, "height_over_the_clean_face's_outermost_heavy_atom_ang": -1.7, "binding_energy_eV": {"r²SCAN": 35.17, "HSE06": 35.31, "PBEsol": 35.07}, "shifts": [{"from": "the substrate's own line", "eV": {"r²SCAN": 1.32, "HSE06": 1.36, "PBEsol": 1.2}, "initial-state_part_in_r²SCAN_eV": 0.71, "final-state_part_in_r²SCAN_eV": 0.61}], "in_r²SCAN": {"bader_charge_without_and_with_the_hole_e": [1.17, 1.12], "correction_for_the_hole's_images_already_included_eV": 2.28}}, {"line": "Ge 3d5/2", "atom": "Ge5", "which_is": "surface Ge bonded to H and 2 Ge, and to F of the species", "atoms_like_it_with_itself": 1, "bond_lengths_ang": {"H": [1.52], "Ge": [2.44, 2.45], "species F": [1.82]}, "height_over_the_clean_face's_outermost_heavy_atom_ang": -1.5, "binding_energy_eV": {"r²SCAN": 34.73, "HSE06": 34.85, "PBEsol": 34.67}, "shifts": [{"from": "the substrate's own line", "eV": {"r²SCAN": 0.89, "HSE06": 0.89, "PBEsol": 0.8}, "initial-state_part_in_r²SCAN_eV": 0.37, "final-state_part_in_r²SCAN_eV": 0.52}], "in_r²SCAN": {"bader_charge_without_and_with_the_hole_e": [0.98, 0.84], "correction_for_the_hole's_images_already_included_eV": 2.27}}], "agreement_of_the_functionals": {"shifts_whose_sign_they_agree_on": 5, "shifts_whose_sign_they_disagree_on": 0, "their_mean_span": "0.20 eV, or 9% of the shifts' mean size"}, "clean_face's_top_atoms'_binding_energies_in_r²SCAN_eV": ["Ge bonded to O and 3 Ge, 1.7 Å deep: 34.35", "Ge bonded to H and 3 Ge, 1.6 Å deep: 33.93", "Ge bonded to 4 Ge, 2.9 Å deep: 33.77"], "structure": {"about": "In Å, with z along the outward normal. The atoms with lines are numbered, and the rest of the species and the slab's nearest atoms follow.", "cell_ang": [[11.313, 0.0, 0.0], [0.0, 11.313, 0.0], [0.0, 0.0, 23.0]], "atoms": ["F1 0.00 0.00 0.00", "F2 -2.98 3.06 0.43", "Xe3 -4.21 1.76 3.44", "Ge4 -4.16 4.21 -0.28", "Ge5 -1.28 1.29 -0.09", "H -1.45 1.47 1.41", "O -4.75 5.09 1.14", "H 1.05 -0.90 1.53", "H -5.36 4.57 1.68", "Ge -2.75 5.69 -1.56", "Ge -5.70 2.75 -1.47", "Ge -0.03 2.90 -1.44", "Ge -2.90 0.04 -1.42", "O 1.84 -1.46 1.48", "Ge 2.02 -1.96 -0.23", "Ge 0.08 -2.88 -1.43", "Ge 2.90 -0.10 -1.55", "Ge -1.42 -1.43 -2.76", "Ge 1.43 1.43 -2.80"]}, "run_times": ["the ground state of a slab in VASP, in PBEsol and then r²SCAN, with its answer to a field (87 atoms): 936 s on 16 vCPUs (Intel Xeon).", "the ground state of a slab in VASP, in PBEsol and then r²SCAN and then HSE06 (87 atoms): 1,956 s on 16 vCPUs (Intel Xeon).", "a core hole of a slab in VASP, in PBEsol and then r²SCAN, 5 runs (87 atoms): 449 to 652 s each on 16 vCPUs (AMD EPYC, Intel Xeon).", "a core hole of a slab in VASP, in PBEsol and then r²SCAN and then HSE06, 5 runs (87 atoms): 1,887 to 2,549 s each on 16 vCPUs (AMD EPYC, Intel Xeon)."]}